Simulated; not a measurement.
{"molecule": "Nb(O)HEt2", "what": "The cross section and rate for the ionisation of diethylhydridooxoniobium by electrons, with its polarisability, in the gas", "formula": "C4H11NbO", "ligands": {"Et": "ethyl"}, "about": "Each species is calculated as one molecule in vacuum, in its lowest form found. Molecules are chosen to fill series, and some have never been made.", "note": "Nb(O)HEt2 has 2 further Nb–C contacts at a bonding distance (2.51 Å) and 2 further Nb–H contacts at a bonding distance (2.10 Å).", "method": {"structure": "The lowest form found of the neutral, a singlet, from starts that the learned potential OrbMol-v2 proposed. It was relaxed in ωB97X-D3(BJ), in PySCF.", "cross_section": "The binary-encounter-Bethe (BEB) model of Kim and Rudd (Phys. Rev. A 50, 3954), a formula with no fitted constant, on the binding and kinetic energies of Hartree–Fock orbitals from PySCF 2.15.1. Those are in def2-TZVP. The level with the largest share (100%) of the orbital that ωB97X-D3(BJ)'s ion lacks is moved to ωB97M-V's vertical ionisation energy, as is any that lies above that, and the others keep Hartree–Fock's energies, which are often too deep. The rates depend strongly on those levels, so they're rougher than the peak. It's the total over all the ions that a collision gives, but leaves out excitation followed by autoionisation. Orbitals of like energies are listed together. Atoms beyond Ne have that basis uncontracted, and SBKJC core potentials, after Huo and Kim (Chem. Phys. Lett. 319, 576). Ionisation from those cores is left out.", "on_G₀W₀'s_levels": "The same sum, on ωB97X-D3(BJ)'s orbitals in that basis, with their binding energies from PySCF's G₀W₀ (density-fitted, by analytic continuation), and with no level moved. Each estimates a band of the photoelectron spectrum, without spin–orbit coupling, though beyond about 20 eV a real band often breaks up into satellites. Levels that DFT puts deeper than 40 eV only keep DFT's energies, and are marked so. A level's make-up is Löwdin's, in the free atoms' orbitals.", "dipole_and_polarisability": "ωB97M-V without its VV10 term, in PySCF, with all electrons in x2c-TZVPPall and diffuse functions. The polarisability is the electronic part alone, from the dipole in small static fields."}, "checks_against_measurements": ["On 1 measured peak cross section of a transition metal's compound, BEB on Hartree–Fock's levels is off by 0.30 Å² (2.0%), but that is too few to judge. BEB on G₀W₀'s levels is off by 9.7%.", "The rates, and the cross sections away from the peak, aren't checked.", "On 23 measured first photoelectron bands of transition metals' compounds (mostly closed shells), G₀W₀ is off by a mean of 0.25 eV (2.6%) and at most 0.7 eV, which passes the limit of 5% that was set beforehand. Their deeper levels aren't checked.", "On 16 measured polarisabilities (of hydrides, halides, three metallocenes and OsO4), ωB97M-V is off by a mean of 0.31 Å³ (3.6%), which passes the limit of 6% that was set beforehand, as do its trends. It had no case like this one, so this counts as unchecked."], "vertical_ionisation_energy_eV": {"ωB97M-V": 8.94, "PBE0-D3(BJ)": 8.68, "r²SCAN-D4": 8.49, "B2GP-PLYP-D3(BJ)": 8.8, "CCSD(T)": 8.88}, "Hartree–Fock_orbitals_[binding_eV,kinetic_eV,electrons]": [[9.8, 32.0, 2, "moved to the ionisation energy"], [10.6, 36.9, 2], [11.4, 22.9, 2], [13.2, 50.5, 4], [13.7, 61.7, 2], [13.8, 29.3, 2], [14.3, 33.3, 2], [15.0, 30.4, 4], [16.1, 27.7, 2], [17.1, 24.7, 6], [22.9, 33.4, 4], [28.3, 35.3, 4], [31.9, 82.1, 2], [46.9, 45.4, 4], [48.2, 45.3, 2], [76.5, 30.9, 2], [305.8, 435.9, 8], [558.9, 794.6, 2]], "BEB_cross_section_Å²": {"10 eV": 0.184, "12 eV": 0.762, "15 eV": 2.24, "20 eV": 5.92, "30 eV": 11.4, "50 eV": 15.9, "70 eV": 17.0, "100 eV": 16.6, "200 eV": 13.3, "500 eV": 7.89, "1000 eV": 4.8}, "its_peak": {"eV": 76, "Å²": 17.0}, "BEB_rate_coefficient_for_Maxwellian_electrons_m³_per_s": {"kT = 2 eV": {"value": 4.3e-16, "with_the_methods'_highest_and_lowest_ionisation_energies": [4.3e-16, 5.1e-16]}, "kT = 3 eV": {"value": 3.3e-15, "with_the_methods'_highest_and_lowest_ionisation_energies": [3.3e-15, 3.7e-15]}, "kT = 5 eV": {"value": 2.2e-14, "with_the_methods'_highest_and_lowest_ionisation_energies": [2.2e-14, 2.3e-14]}, "kT = 10 eV": {"value": 1.1e-13, "with_the_methods'_highest_and_lowest_ionisation_energies": [1.1e-13, 1.2e-13]}}, "on_G₀W₀'s_levels": {"G₀W₀_levels_[binding_eV,kinetic_eV,electrons,make-up]": [[9.0, 33.1, 2, "70% C 2p"], [9.6, 37.9, 2, "54% C 2p, 38% Nb 4d"], [10.4, 24.2, 2, "57% H 1s, 22% Nb 4d"], [11.9, 52.9, 4, "62% O 2p"], [12.0, 61.4, 2, "70% O 2p, 20% Nb 4d"], [12.9, 30.6, 2, "50% C 2p, 42% H 1s"], [13.2, 32.5, 2, "42% C 2p, 33% H 1s"], [13.9, 31.1, 4, "64% C 2p, 26% H 1s"], [14.9, 28.2, 2, "63% C 2p, 30% H 1s"], [15.8, 25.4, 4, "60% C 2p, 30% H 1s"], [15.9, 24.8, 2, "64% C 2p, 29% H 1s"], [20.2, 34.3, 4, "38% C 2s, 35% H 1s"], [24.5, 36.2, 4, "58% C 2s, 29% H 1s"], [26.2, 84.0, 2, "80% O 2s"], [41.6, 45.1, 4, "96% Nb 4p", "DFT's"], [42.7, 45.0, 2, "90% Nb 4p", "DFT's"], [67.0, 31.0, 2, "94% Nb 4s", "DFT's"], [279.8, 435.5, 8, "99% C 1s", "DFT's"], [522.7, 793.8, 2, "100% O 1s", "DFT's"]], "BEB_cross_section_Å²": {"10 eV": 0.225, "12 eV": 1.1, "15 eV": 3.3, "20 eV": 7.71, "30 eV": 13.8, "50 eV": 18.6, "70 eV": 19.6, "100 eV": 19.0, "200 eV": 15.1, "500 eV": 8.84, "1000 eV": 5.36}, "its_peak": {"eV": 73, "Å²": 19.6}, "BEB_rate_coefficient_for_Maxwellian_electrons_m³_per_s": {"kT = 2 eV": 6e-16, "kT = 3 eV": 4.6e-15, "kT = 5 eV": 2.8e-14, "kT = 10 eV": 1.4e-13}, "agreement": "Its first level, at 9.00 eV, is 1% above ωB97M-V's vertical ionisation energy. Its peak is 15% above that on Hartree–Fock's levels, and its rate at kT = 3 eV is 38% above theirs."}, "in_ωB97M-V": {"dipole_moment_D": 2.9, "mean_polarisability_Å³": 14.4}, "atoms_in_ωB97X-D3(BJ)_Å": "Nb 0.000 0.000 0.000; O 1.515 -0.385 0.628; H -0.027 1.765 -0.385; C 0.284 -0.468 -2.453; C -0.427 -1.447 -1.536; H -0.302 -0.153 -3.329; H 1.280 -0.803 -2.772; H 0.492 0.554 -1.969; H -1.492 -1.577 -1.771; H 0.067 -2.421 -1.444; C -1.342 0.492 2.067; C -1.462 -0.836 1.341; H -0.803 0.428 3.022; H -0.750 1.287 1.485; H -2.293 1.023 2.211; H -2.453 -1.008 0.901; H -1.147 -1.704 1.932", "run_times": ["ωB97X-D3(BJ) relaxations of a neutral species, with its vibrations, and its single points in four functionals and with spin–orbit coupling, and its ions at that structure, its Hartree–Fock orbitals and its dipole in small fields, in PySCF (17 atoms): 815 s on 8 vCPUs (AMD EPYC).", "ωB97X-D3(BJ) single points of a neutral and its cation, with the neutral's Hartree–Fock orbitals and G0W0 levels, in PySCF (17 atoms): 79 s on 8 vCPUs (Intel Xeon)."]}